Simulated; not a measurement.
{"molecule": "ReS3", "what": "The cross section and rate for the ionisation of rhenium trisulfide by electrons, with its polarisability, in the gas", "formula": "ReS3", "about": "Each species is calculated as one molecule in vacuum, in its lowest form found. Molecules are chosen to fill series, and some have never been made.", "series": ["The ions of MS3, in the gas", "The ions of ReSₙ, in the gas"], "method": {"structure": "The lowest form found of the neutral, a doublet, from starts that the learned potential OrbMol-v2 proposed. It was relaxed in ωB97X-D3(BJ), in PySCF.", "cross_section": "The binary-encounter-Bethe (BEB) model of Kim and Rudd (Phys. Rev. A 50, 3954), a formula with no fitted constant, on the binding and kinetic energies of Hartree–Fock orbitals from PySCF 2.15.1. Those are in def2-TZVP. The level with the largest share (95%) of the orbital that ωB97X-D3(BJ)'s ion lacks is moved to ωB97M-V's vertical ionisation energy, as is any that lies above that, and the others keep Hartree–Fock's energies, which are often too deep. The rates depend strongly on those levels, so they're rougher than the peak. It's the total over all the ions that a collision gives, but leaves out excitation followed by autoionisation. Orbitals of like energies are listed together. Atoms beyond Ne have that basis uncontracted, and SBKJC core potentials, after Huo and Kim (Chem. Phys. Lett. 319, 576). Ionisation from those cores is left out.", "on_G₀W₀'s_levels": "The same sum, on ωB97X-D3(BJ)'s orbitals in that basis, with their binding energies from PySCF's G₀W₀ (density-fitted, by analytic continuation), and with no level moved. Each estimates a band of the photoelectron spectrum, without spin–orbit coupling, though beyond about 20 eV a real band often breaks up into satellites. Levels that DFT puts deeper than 40 eV only keep DFT's energies, and are marked so. A level's make-up is Löwdin's, in the free atoms' orbitals. Each spin has levels of its own, which only roughly stand for the ion's multiplets.", "dipole_and_polarisability": "ωB97M-V without its VV10 term, in PySCF, with all electrons in x2c-TZVPPall and diffuse functions. The polarisability is the electronic part alone, from the dipole in small static fields."}, "checks_against_measurements": ["On 1 measured peak cross section of a transition metal's compound, BEB on Hartree–Fock's levels is off by 0.30 Å² (2.0%), but that is too few to judge. BEB on G₀W₀'s levels is off by 9.7%.", "The rates, and the cross sections away from the peak, aren't checked.", "On 23 measured first photoelectron bands of transition metals' compounds (mostly closed shells), G₀W₀ is off by a mean of 0.25 eV (2.6%) and at most 0.7 eV, which passes the limit of 5% that was set beforehand. Their deeper levels aren't checked.", "On 16 measured polarisabilities (of hydrides, halides, three metallocenes and OsO4), ωB97M-V is off by a mean of 0.31 Å³ (3.6%), which passes the limit of 6% that was set beforehand, as do its trends. It had no case like this one, so this counts as unchecked."], "doubts": ["Some of these results are doubtful; see the notes after them."], "vertical_ionisation_energy_eV": {"ωB97M-V": 9.4, "PBE0-D3(BJ)": 9.31, "r²SCAN-D4": 9.27, "B2GP-PLYP-D3(BJ)": 9.58, "CCSD(T)": 9.4}, "Hartree–Fock_orbitals_[binding_eV,kinetic_eV,electrons]": [[9.0, 16.2, 1, "moved to the ionisation energy"], [9.5, 19.9, 1, "moved to the ionisation energy"], [10.4, 20.3, 1], [11.0, 20.9, 2], [11.7, 20.4, 2], [12.5, 18.6, 1], [12.9, 26.6, 1], [13.0, 21.7, 2], [14.1, 23.3, 1], [14.2, 27.7, 2], [14.2, 38.7, 2], [14.8, 30.2, 2], [14.8, 38.9, 1], [24.4, 17.0, 2], [25.6, 14.2, 1], [26.1, 15.9, 2], [26.9, 13.6, 1], [58.0, 55.1, 1], [59.7, 53.0, 2], [63.1, 52.8, 3], [102.5, 40.0, 1], [105.3, 39.4, 1]], "BEB_cross_section_Å²": {"10 eV": 0.125, "12 eV": 0.84, "15 eV": 2.85, "20 eV": 6.56, "30 eV": 11.0, "50 eV": 14.0, "70 eV": 14.3, "100 eV": 13.6, "200 eV": 10.4, "500 eV": 5.92, "1000 eV": 3.55}, "its_peak": {"eV": 64, "Å²": 14.4}, "BEB_rate_coefficient_for_Maxwellian_electrons_m³_per_s": {"kT = 2 eV": {"value": 4.8e-16, "with_the_methods'_highest_and_lowest_ionisation_energies": [4.5e-16, 5e-16]}, "kT = 3 eV": {"value": 3.8e-15, "with_the_methods'_highest_and_lowest_ionisation_energies": [3.6e-15, 3.9e-15]}, "kT = 5 eV": {"value": 2.3e-14, "with_the_methods'_highest_and_lowest_ionisation_energies": [2.3e-14, 2.4e-14]}, "kT = 10 eV": {"value": 1.1e-13, "with_the_methods'_highest_and_lowest_ionisation_energies": [1.1e-13, 1.1e-13]}}, "on_G₀W₀'s_levels": {"G₀W₀_levels_[binding_eV,kinetic_eV,electrons,make-up]": [[9.4, 20.4, 2, "99% S 3p"], [9.8, 24.2, 1, "69% S 3p"], [10.5, 20.7, 4, "96% S 3p"], [10.7, 19.0, 1, "90% S 3p"], [11.1, 28.6, 1, "46% S 3p, 37% Re 5d"], [11.9, 28.7, 2, "52% S 3p, 45% Re 5d"], [12.1, 30.7, 2, "53% Re 5d, 45% S 3p"], [12.8, 24.2, 1, "72% S 3p"], [13.0, 30.1, 5, "49% S 3p, 42% Re 5d"], [21.2, 16.1, 4, "88% S 3s"], [21.9, 13.7, 2, "74% S 3s"], [54.6, 53.5, 3, "98% Re 5p", "DFT's"], [55.4, 53.3, 3, "98% Re 5p", "DFT's"], [93.2, 40.4, 2, "97% Re 5s", "DFT's"]], "BEB_cross_section_Å²": {"10 eV": 0.122, "12 eV": 1.3, "15 eV": 4.26, "20 eV": 8.44, "30 eV": 13.5, "50 eV": 16.7, "70 eV": 16.8, "100 eV": 15.8, "200 eV": 11.9, "500 eV": 6.72, "1000 eV": 4.01}, "its_peak": {"eV": 62, "Å²": 16.9}, "BEB_rate_coefficient_for_Maxwellian_electrons_m³_per_s": {"kT = 2 eV": 6.9e-16, "kT = 3 eV": 5.2e-15, "kT = 5 eV": 3.1e-14, "kT = 10 eV": 1.4e-13}, "agreement": "Its first level, at 9.42 eV, is within 1% of ωB97M-V's vertical ionisation energy. Its peak is 18% above that on Hartree–Fock's levels, and its rate at kT = 3 eV is 39% above theirs."}, "in_ωB97M-V": {"dipole_moment_D": 0.7, "mean_polarisability_Å³": 15.8}, "atoms_in_ωB97X-D3(BJ)_Å": "Re 0.000 0.000 0.000; S 0.338 -2.005 0.457; S -1.978 0.578 -0.314; S 1.265 1.400 0.884", "notes_on_the_results": {"doubts": ["In the reference determinant of B2GP-PLYP-D3(BJ), ReS3 is a mixture of spins (⟨S²⟩ is 0.91, against 0.75 for a pure doublet), which makes B2GP-PLYP-D3(BJ) less sure.", "In ωB97M-V, ReS3⁺ at the neutral's structure is a mixture of spins (⟨S²⟩ is 1.12, against 0.00 for a pure singlet), and no energy is corrected for that."]}, "run_times": ["ωB97X-D3(BJ) relaxations of a neutral species, with its vibrations, and its single points in four functionals and with spin–orbit coupling, and its ions at that structure, its Hartree–Fock orbitals and its dipole in small fields, in PySCF (4 atoms): 1,224 s on 4 vCPUs (AMD EPYC).", "ωB97X-D3(BJ) single points of a neutral and its cation, with the neutral's Hartree–Fock orbitals and G0W0 levels, in PySCF (4 atoms): 87 s on 4 vCPUs (AMD EPYC)."]}